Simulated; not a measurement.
{"formula": "Cu2CdSnSe4", "space_group": "I-42m", "property": "relaxed structure and ground state", "method": {"name": "PBE", "program": "dft", "in_general": "The crystal is relaxed with density functional theory in a plane-wave PAW code, using PBE, a GGA functional, with spin. DFT starts from a learned potential's guess (PET-MAD or PET-OMat) where that lies near the starting structure, and from the starting structure too where the guess goes far. A few collinear magnetic orders are tried wherever a moment survives, and the relaxation keeps the starting symmetry unless such an order lowers it. All this is at 0 K, for perfectly ordered crystals, without zero-point energy, spin–orbit coupling, a Hubbard U or long-range dispersion forces."}, "values": {"volume_Å3_per_atom": 25.38, "density_g_per_cm3": 5.51, "formation_energy_eV_per_atom": -0.371, "band_gap_eV": 0.0, "magnetic_order": "none"}, "structure": {"cell": {"a": 5.916, "c": 11.601}, "sites": [["Cu", "4d", 0, 0.5, 0.25], ["Cd", "2a", 0, 0, 0], ["Sn", "2b", 0, 0, 0.5], ["Se", "8i", 0.2451, 0.2451, 0.3588]], "relaxed_in": "PBE", "starting_structure": "a measured one from the Crystallography Open Database", "before_relaxation": {"space_group": "I-42m", "cell": {"a": 5.834, "c": 11.404}, "sites": [["Cu", "4d", 0, 0.5, 0.25], ["Cd", "2a", 0, 0, 0], ["Sn", "2b", 0, 0, 0.5], ["Se", "8i", 0.2379, 0.2379, 0.3624]]}}, "measured": ["Measured at an unlisted temperature: a = 5.834 Å and c = 11.404 Å (Olekseyuk et al., Journal of Alloys and Compounds 340, 141, 2002; COD 1531985). The relaxed volume is 4.6% larger. In the measured cell, the relaxed fractional coordinates put every atom within 0.08 Å of its measured place."], "notes_on_the_results": {"notes": ["Relaxed Cu₂CdSnSe₄: space group I-42m, 8 atoms in the primitive cell, 25.38 Å³ per atom, 5.51 g/cm³", "Neighbours: Cu has 4 Se at 2.44 Å [CuSe₄ tetrahedron, angles 105 to 118°]. Cd has 4 Se at 2.69 Å [CdSe₄ tetrahedron, angles 105 to 112°]. Sn has 4 Se at 2.62 Å [SnSe₄ tetrahedron, angles 103 to 113°]. Se has 2 Cu at 2.44 Å, 1 Sn at 2.62 Å and 1 Cd at 2.69 Å.", "Formation energy: −0.371 eV per atom, from fcc Cu (space group Fm-3m), hcp Cd (space group P6_3/mmc), grey Sn (space group Fd-3m) and trigonal Se (space group P3_121).", "Magnetism: no moments. No lower state came from starting with parallel spins.", "Band gap (PBE): none, or under 0.05 eV, as the valence and conduction bands touch or nearly do. The density of states at the Fermi level, averaged over about 0.1 eV, is under 0.02 per eV per atom."]}, "run_times": {"this_calculation": ["PBE single point, 5 runs (8 atoms): from 7 s (147 k-points, light settings) to 28 s (432 k-points) on 4 vCPUs (Intel Xeon), summing to 69 s.", "PBE relaxation (8 atoms, 200 k-points, 5 steps): 28 s on 4 vCPUs (Intel Xeon).", "PBE single point with band energies, 2 runs (8 atoms, 245 k-points): 15 s (bands at 3 k-points) and 20 s (bands at 105 k-points) on 4 vCPUs (Intel Xeon).", "PBE single point with band energies (8 atoms, 245 k-points, bands at 336 k-points): 13 s on 16 vCPUs (AMD EPYC).", "Together these used 12 vCPU-minutes."]}}